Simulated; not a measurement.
{"formula": "HfTiCSe", "space_group": "R3m", "property": "electric field gradients and quadrupole couplings", "method": {"name": "r²SCAN", "program": "dft", "known_error": "In our tests on 74 crystals, 83 quadrupole couplings of various elements lay typically 10% from the measured ones, and within 25% four times in five, though small ones can be far off."}, "notes": ["The gradients are for atoms at rest. Vzz is the tensor's principal value of largest size. A coupling is the size of eQVzz/h, for the isotope's tabulated quadrupole moment Q (Stone, IAEA, INDC(NDS)-0833, 2021).", "Spin–orbit coupling is left out, which can move the gradients at and beside Hf. In our tests it moved some heavy elements' by next to nothing, and Bi's in Bi₂Se₃ by over half."], "caution": "Some of these results are doubtful; see the notes after them.", "structure": {"cell": {"a": 3.344, "c": 18.224}, "sites": [["Hf", "3a", 0, 0, 0], ["Ti", "3a", 0, 0, 0.207], ["C", "3a", 0, 0, 0.6047], ["Se", "3a", 0, 0, 0.4417]], "relaxed_in": "r²SCAN", "starting_structure": "a calculated one from the Alexandria database"}, "values": {"sites": {"Hf": {"Vzz_1e21_V_per_m2": 10.1, "asymmetry": 0.0, "isotope": "177Hf", "quadrupole_coupling_size_MHz": 821, "highest_NQR_line_MHz": 176}, "Ti": {"Vzz_1e21_V_per_m2": 0.96, "asymmetry": 0.0, "Vzz_axis": "along c", "isotope": "49Ti", "quadrupole_coupling_size_MHz": 5.71, "highest_NQR_line_MHz": 1.22}, "C": {"Vzz_1e21_V_per_m2": 0.27, "asymmetry": 0.0}, "Se": {"Vzz_1e21_V_per_m2": 7.16, "asymmetry": 0.0}}}, "ground_state": {"method": "r²SCAN", "program": "dft", "energy_above_hull_meV_per_atom": 55, "magnetic_order": "none"}, "notes_on_the_results": {"notes": ["At Hf, C and Se, a coarser mesh of k-points may change the gradient by up to a quarter, or by 0.04 × 10²¹ V/m² where it is small."]}, "run_times": {"this_property": ["r²SCAN single point with electric field gradients (4 atoms, 19,652 k-points): 38 s on 16 vCPUs (Intel Xeon).", "r²SCAN single point with electric field gradients (4 atoms, 6,912 k-points): 81 s on 4 vCPUs (Intel Xeon).", "Together these used 16 vCPU-minutes."]}}